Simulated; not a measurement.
{"formula": "YSc5N6", "space_group": "C2/m", "property": "point defect", "of": {"defect": "Sc vacancy", "site": ["Sc", "4g", 0, 0.3337, 0]}, "method": {"name": "r²SCAN supercell at one k-point, searched from several starting structures in PBEsol, corrected for its size, and set against HSE06's band edges", "program": "VASP 6.6.1, with our DFT code for the band edges and the permittivity, and pydefect 0.10.1 for the correction"}, "notes": ["N₂ is taken as no richer than at 1000 K and 1 bar, and all else is at 0 K.", "Only the nearest neighbours are listed, so longer bonds may be left out."], "caution": "Some of these results are doubtful; see the notes after them.", "structure": {"cell": {"a": 5.6, "b": 9.701, "c": 5.595, "beta": 109.46}, "sites": [["Y", "2a", 0, 0, 0], ["Sc", "2d", 0, 0.5, 0.5], ["Sc", "4g", 0, 0.3337, 0], ["Sc", "4h", 0, 0.1689, 0.5], ["N", "4i", 0.2582, 0, 0.7446], ["N", "8j", 0.2434, 0.3284, 0.7453]], "relaxed_in": "r²SCAN", "starting_structure": "a calculated one from the Alexandria database"}, "values": {"host_band_gap_eV": 0.95, "stable_charges": [3, -3], "transition_levels": [{"charges": "+3/-3", "above_valence_band_eV": 0.22, "below_conduction_band_eV": 0.73}], "formation_energy_with_fermi_level_at_valence_band_top_eV": {"+3": 5.45, "+2": 6.18, "+1": 6.76, "-3": 6.78}, "formation_energy_with_fermi_level_in_mid_gap_eV": 5.35, "growth_for_these_energies": {"favours_the_defect": "most", "chemical_potentials_from_elements_at_0_K_eV": {"Sc": -3.33}, "in_equilibrium_with": ["the phases into which the crystal would decompose, in its place", "N₂ gas at 1000 K and 1 bar", "solid ScN from the Materials Project"]}, "opposite_growth": {"chemical_potentials_from_elements_at_0_K_eV": {"Sc": -0.44}, "in_equilibrium_with": ["the phases into which the crystal would decompose, in its place", "elemental Y", "solid ScN from the Materials Project", "solid YN from the Materials Project"], "adds_to_formation_energy_eV": 2.89}}, "ground_state": {"method": "r²SCAN", "program": "our DFT code", "energy_above_hull_meV_per_atom": 39, "magnetic_order": "none"}, "notes_on_the_results": {"notes": ["Charges from +3 to −3 were calculated, in a supercell of 72 atoms whose images lie 9.7 Å apart. There, at one mean-value k-point, away from Γ, VASP relaxed 40 defect structures with PBEsol, and then, with r²SCAN, the best at each charge that the defect held. A relaxation stops, often at its first step in the second functional, once it is predicted to gain under 4 meV more in the first or 8 meV in the second, and that gain is counted. One that runs out of steps may have up to 50 meV left. The size correction (after Kumagai and Oba) uses a static permittivity of 61 to 68 by axis. Of three sites it is on the one that is lowest at a charge of −3, by 0.41 and 0.43 eV in PBEsol. Its other charges were started only there, and on another site its levels may differ.", "Aligned by the mean electrostatic potential, HSE06's valence-band top lies 0.40 eV below r²SCAN's, and its conduction-band bottom 0.18 eV above r²SCAN's, whose gap is 0.37 eV with the supercell's settings. Unless it is said below, a deep level stays put while those edges move, so its depth changes by that edge's shift.", "The level (+3/−3) takes more than one electron at once (negative U), and there the charge +2 lies 0.51 eV higher, +1 lies 0.87 eV higher, 0 lies 0.64 eV higher by a hydrogen-like estimate, −1 lies 0.42 eV higher by a hydrogen-like estimate and −2 lies 0.21 eV higher by a hydrogen-like estimate.", "At a charge of −3, its 6 nearest N (at first 2.28 Å away) move about 0.2 Å outwards. At a charge of +3, one N atom nearby moves 2.1 Å, into the empty site, and then has 2 N at 1.34 Å.", "These energies put the crystal 39 meV per atom above its competing phases of other formulas, so it is taken as level with them, which narrows the chemical potentials' range or fixes them.", "At a charge of −1 or above, the vacancy's holes can bond the anions around it in many ways. So further starting structures brought those anions together, or moved one towards the empty site. The most promising new structures, if any, were also relaxed in r²SCAN, and count where it finds them clearly lower. A still lower one isn't ruled out. That near the valence-band top, and at so high a charge, (+3/−3) may not lie in the gap at all, given the error of the correction for the cell's size.", "The remaining notes are on the crystal's structure and ground state.", "In r²SCAN, a gap as narrow as this crystal's is often half the real one, or less."], "on_the_method": {"known_error": "This sort of defect wasn't checked systematically, but donors' levels deeper than 0.1 eV were 0.4 eV from measured ones on average, and anion vacancies' 0.6 eV; formation energies were 0.5 eV off for Schottky and Frenkel pairs, nearly all in halides, and a like calculation of neutral oxygen vacancies was 0.8 eV off."}}, "run_times": {"this_property": ["Our DFT code, r²SCAN single point (12 atoms, 4×4×4 k-mesh): 7 s on 4 vCPUs (Intel Xeon 6975P-C).", "Our DFT code, HSE06 single point with band energies (12 atoms, 5×5×5 k-mesh, bands at 2 k-points): 1.9 min on 16 vCPUs (Intel Xeon).", "Our DFT code, r²SCAN single point with band energies (12 atoms, 135 k-points, bands at 4 k-points): 12 s on 4 vCPUs (Intel Xeon 6975P-C).", "Our DFT code, r²SCAN DFPT Γ-point phonons, permittivity and Born charges with their ground state (12 atoms, 180 k-points, 8×8×8 k-mesh for the density and further k-points of its own for the field's response): 1.9 min on 16 vCPUs (AMD EPYC).", "pydefect, finite-size charge corrections, 45 runs: 1 to 3 s each on 4 vCPUs (AMD EPYC), summing to 91 s.", "Its runs, timed or not, include those on the perfect crystal, and any on an element, but not those behind its hull of competing phases."]}}